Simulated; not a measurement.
{"formula": "Ba2Cu3VS6", "space_group": "C2/c", "property": "surface energy and band edges", "of": {"face": "(0 0 1)", "termination": "Cu, with S at 0.08 Å beneath it as cut"}, "method": {"name": "r²SCAN on a slab, with HSE06 for the band edges that are marked so", "program": "dft", "known_error": "In our tests on ten faces, ionisation energies were on average 0.4 eV off in HSE06 and 0.8 in r²SCAN, and up to 1.1 and 1.7 too low (MgO), and seven faces' affinities 0.3 and 0.4 eV off on average, and up to 0.9 and 1.2; the surface energy is untested."}, "notes": ["The cut parts a slightly buckled plane of atoms, and a face that ends in the whole plane can have very different values.", "The cut breaks 11.8 Ba–S (3.15 to 3.63 Å) and 5.9 Cu–S (2.27 to 2.31 Å) bonds per nm², besides 2.9 Ba–S (4.09 Å) and 2.9 Cu–V (2.65 Å) contacts, for the two new faces together.", "The slab is bare and stoichiometric. A learned potential (PET-OMat) chose its cut and starting positions, from which r²SCAN relaxed it, with its middle held. A reconstruction may have been missed.", "The remaining notes are on the crystal's structure and ground state.", "r²SCAN puts Cu's and Ag's filled d levels too high, so such a compound's gap is typically 0.6 to 1.1 eV too narrow, and can close."], "caution": "Some of these results are doubtful; see the notes after them.", "structure": {"cell": {"a": 15.148, "b": 8.961, "c": 10.634, "beta": 133.05}, "sites": [["Ba", "8f", 0.1819, 0.0334, 0.0571], ["Cu", "4e", 0, 0.6651, 0.25], ["Cu", "8f", 0.0103, 0.3348, 0.508], ["V", "4e", 0, 0.3609, 0.25], ["S", "8f", 0.1139, 0.5005, 0.9812], ["S", "8f", 0.1214, 0.1871, 0.7399], ["S", "8f", 0.1209, 0.2268, 0.2554]], "relaxed_in": "r²SCAN", "starting_structure": "a calculated one from the Materials Project", "slab": {"atoms": 72, "thickness_A": 23.3, "surface_cell": {"a": 8.8, "b": 8.8, "gamma": 118.8}}}, "values": {"surface_energy_J_per_m2": 0.45, "ionisation_energy_eV": 4.46, "electron_affinity_eV": 3.66, "ionisation_energy_hse06_eV": 4.93, "electron_affinity_hse06_eV": 3.38, "gap_at_face_eV": 0.8, "tensile_surface_stress_averaged_over_directions_N_per_m": -0.1, "outer_atoms_move_out_from_slab_middle_A": {"Cu": -0.71}}, "ground_state": {"method": "r²SCAN", "program": "dft", "energy_above_hull_meV_per_atom": 23, "magnetic_order": "none"}, "notes_on_the_results": {"notes": ["Relaxing moves Cu atoms by up to 1.5 Å, so the values are of a face that has rearranged, and may no longer end as it was cut."]}, "run_times": {"this_property": ["The learned potential PET-OMat, first guess at the structure, which DFT may not use (24 atoms): 12 s on 4 vCPUs (Intel Xeon).", "The learned potential PET-OMat, screening and relaxations of candidate slabs, 3 runs (at most 128 atoms): from 2.7 min (1 face) to 10 min (14 faces) on 16 vCPUs (AMD EPYC), summing to 16 min.", "r²SCAN relaxation in a fixed cell, 6 runs (9 k-points, cell with vacuum): from 44 s (48 atoms, 6 steps) to 1.7 min (72 atoms, 8 steps) on 16 vCPUs (AMD EPYC), summing to 6.7 min.", "r²SCAN single point, 12 runs: from 14 s (48 atoms, 4 k-points, cell with vacuum) to 76 s (72 atoms, 16 k-points, cell with vacuum) on 16 vCPUs (AMD EPYC), summing to 7.2 min.", "r²SCAN single point with band energies, 4 runs: from 12 s (24 atoms, 45 k-points, bands at 1 k-point) to 2.6 min (72 atoms, 16 k-points, bands at 20 k-points, cell with vacuum) on 16 vCPUs (AMD EPYC), summing to 6.9 min.", "r²SCAN single point with band energies (24 atoms, 3×3×3 k-mesh, bands at 1 k-point): 24 s on 4 vCPUs (AMD EPYC).", "HSE06 single point with band energies (24 atoms, 3×3×3 k-mesh, bands at 4 k-points): 54 s on 32 vCPUs (AMD EPYC).", "HSE06 single point, 3 runs (48 atoms, 4 k-points, cell with vacuum): 65 s to 2.1 min each on 16 vCPUs (AMD EPYC), summing to 4.7 min.", "Together these used 12 vCPU-hours.", "These runs were for 3 cuts of its faces together."]}}